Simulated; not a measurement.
{"formula": "MgCuAl3", "space_group": "Pnma", "property": "Bader charges", "method": {"name": "r²SCAN, with Bader's analysis of the density", "program": "our DFT code", "known_error": "In our tests on over 100 crystals, our DFT code's and VASP's mean charges of an element differed by 0.01 e in the median, and by about 0.3 e at most, in perchlorates, where our DFT code's match a calculation with all the electrons."}, "notes": ["Sites are numbered by element in the order of the structure's list, and are given only where an element's atoms differ by 0.05 e or more.", "A Bader charge is not an oxidation state: in a salt it's usually smaller, and in an alloy it also counts how the atoms share the space.", "Our own script averages the atoms' charges, and gives any maximum of the density on a bond between two like atoms of a non-metal or metalloid to those atoms.", "Electrons between the atoms, as in an electride, count as an atom's unless the density has a maximum there."], "values": {"mean_charges_e": {"Mg": 1.51, "Cu": -3.17, "Al": 0.55}, "charges_of_unlike_sites_e": {"Al1": 1.04, "Al2": 0.19, "Al3": 0.42}, "mean_basin_volumes_Å3": {"Mg": 7.4, "Cu": 28.4, "Al": 16.0}}, "structure": {"cell": {"a": 7.998, "b": 3.879, "c": 10.824}, "sites": [["Mg", "4c", 0.1648, 0.25, 0.0137], ["Cu", "4c", 0.1429, 0.25, 0.63], ["Al", "4c", 0.0483, 0.25, 0.4137], ["Al", "4c", 0.3317, 0.25, 0.2832], ["Al", "4c", 0.4219, 0.25, 0.7151]], "relaxed_in": "r²SCAN", "starting_structure": "a calculated one from the Alexandria database"}, "ground_state": {"method": "r²SCAN", "program": "our DFT code", "energy_above_hull_meV_per_atom": 41, "magnetic_order": "none"}, "run_times": {"this_property": ["Our DFT code, r²SCAN single point with Bader charges (20 atoms, 280 k-points): 35 s on 16 vCPUs (AMD EPYC)."]}}